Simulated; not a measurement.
{"formula": "LaTi3O7", "space_group": "P2_1/m", "property": "a calculation that gave no result", "of": {"calculation": "the phonons' Boltzmann equation", "settings": {"functional": "r2SCAN+U", "temperature": 300, "grain": 100}}, "method": {"name": "the phonons' Boltzmann equation, for the crystal as relaxed in r²SCAN+U (U = 1.4 eV on Ti)", "program": "dft"}, "notes": ["The remaining notes are on the crystal's structure and ground state.", "r²SCAN+U can choose the wrong magnetic order, or give one to a crystal that really has none.", "A U can give moments to a compound with one d electron that really has none, as it does the metal SrVO₃, and VO₂, whose ions really pair."], "structure": {"cell": {"a": 6.495, "b": 3.899, "c": 10.5, "beta": 96.39}, "sites": [["La", "2e", 0.0019, 0.25, 0.1613], ["Ti", "2e", 0.253, 0.25, 0.6526], ["Ti", "2e", 0.5432, 0.25, 0.8961], ["Ti", "2e", 0.6948, 0.25, 0.5529], ["O", "2e", 0.2405, 0.25, 0.8364], ["O", "2e", 0.3627, 0.25, 0.4834], ["O", "2e", 0.4663, 0.25, 0.0778], ["O", "2e", 0.5539, 0.25, 0.7165], ["O", "2e", 0.7708, 0.25, 0.3644], ["O", "2e", 0.8403, 0.25, 0.9369], ["O", "2e", 0.9485, 0.25, 0.6527]], "relaxed_in": "r²SCAN+U (U = 1.4 eV on Ti)", "starting_structure": "a guess, made by putting other elements into another crystal's structure, and relaxing or resizing it with learned potentials"}, "ground_state": {"method": "r²SCAN+U", "program": "dft", "energy_above_hull_meV_per_atom": 12, "magnetic_order": "antiferromagnetic"}, "notes_on_the_results": {"notes": ["The conductivity isn't settled, since in 11 of the 18 pairs of displaced supercells the electrons settled with other magnetic moments than the crystal's at rest."]}, "run_times": {"this_calculation": ["Drawing of randomly displaced supercells: 4 s on 4 vCPUs (Intel Xeon).", "r²SCAN+U single point, 40 runs (spin-polarised): from 1.7 min (132 atoms, 6 k-points) to 11 min (220 atoms, 9 k-points) on 16 vCPUs (AMD EPYC), summing to 2.8 h.", "Together these used 45 vCPU-hours."]}}